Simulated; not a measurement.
{"series": "recombinative desorption, as the reaction changes (crystal: GaAs; face: (110); cover of the other sites: none; site: two bonded surface atoms; strain: strained by −1.5% in its plane)", "what_changes": "the reaction", "about": "These values are gathered from the members' own records, and the series may have further members that aren't given here. A pair of members is compared in the methods that have both. The methods disagree on it if two put it in opposite orders, each by more than any stated margin, and it's otherwise too close to tell if one is within that margin. Signs are counted likewise. A percentage is null where the mean size is within the margin. Agreement between methods doesn't show that they're right.", "quantities": [{"quantity": "the barrier from the lowest earlier minimum on the surface to the saddle, in eV", "methods_and_checks": ["Plane-wave PAW DFT on slabs in the DFT code, with no zero-point terms. A learned potential proposed the structures, r²SCAN+rVV10 converged them, and any other method is a single point on those. This sort of step missed our check against measurements. Against 6 measured barriers to the desorption of H₂ from Si, Ge and diamond, and of HCl and HBr from Ge, with zero-point terms added and the lowest of our mechanisms for each, r²SCAN+rVV10 was off by 0.33 eV on average (15% of their mean size), and too high in 4. On the same structures the error was 0.34 eV (15%) in HSE06-D3(BJ), 0.43 eV (19%) in rev-vdW-DF2, 0.49 eV (21%) in RPBE. Of 8 differences over 0.3 eV between those cases, r²SCAN+rVV10 had the right sign in 8, and was off by 0.63 eV (39%) on average. Most of the references rest on desorption peaks with an assumed prefactor, and are uncertain by about 15%. The largest misses, on diamond, are each for one mechanism. RPBE has no dispersion term, so can put a state that dispersion binds, as it does a large adsorbed molecule, far too high. The methods' agreement is therefore also counted without it."], "members": [{"member": "CH₃* + H* → CH₄(g), at two bonded surface atoms (Ga–CH₃ and As–H)", "note": "Its own record lists a doubt.", "r²SCAN+rVV10": 1.52, "HSE06-D3(BJ)": 1.59, "rev-vdW-DF2": 1.42, "RPBE": 1.46, "ωB97M-V": 1.78}, {"member": "H* + H* → H₂(g), at two bonded surface atoms (Ga–H and As–H)", "note": "Its own record lists a doubt.", "r²SCAN+rVV10": 1.36, "HSE06-D3(BJ)": 1.43, "rev-vdW-DF2": 1.25, "RPBE": 1.24, "ωB97M-V": 1.62}], "agreement": {"margin": 0.03, "all methods but RPBE": {"on_each_member's_sign": {"agree": 2, "disagree": 0}, "on_each_pair's_order": {"agree": 1, "disagree": 0}}, "all methods": {"on_each_member's_sign": {"agree": 2, "disagree": 0}, "on_each_pair's_order": {"agree": 1, "disagree": 0}}, "HSE06-D3(BJ) against r²SCAN+rVV10": {"on_each_member's_sign": {"agree": 2, "disagree": 0}, "on_each_pair's_order": {"agree": 1, "disagree": 0}, "mean_difference": 0.07, "mean_absolute_difference_as_percent_of_the_mean_size": 4.9, "mean_absolute_difference_in_changes_between_members_as_percent_of_their_mean_size": 0.0}, "rev-vdW-DF2 against r²SCAN+rVV10": {"on_each_member's_sign": {"agree": 2, "disagree": 0}, "on_each_pair's_order": {"agree": 1, "disagree": 0}, "mean_difference": -0.105, "mean_absolute_difference_as_percent_of_the_mean_size": 7.3, "mean_absolute_difference_in_changes_between_members_as_percent_of_their_mean_size": 6.3}, "ωB97M-V against r²SCAN+rVV10": {"on_each_member's_sign": {"agree": 2, "disagree": 0}, "on_each_pair's_order": {"agree": 1, "disagree": 0}, "mean_difference": 0.26, "mean_absolute_difference_as_percent_of_the_mean_size": 18.1, "mean_absolute_difference_in_changes_between_members_as_percent_of_their_mean_size": 0.0}, "RPBE against r²SCAN+rVV10": {"on_each_member's_sign": {"agree": 2, "disagree": 0}, "on_each_pair's_order": {"agree": 1, "disagree": 0}, "mean_difference": -0.09, "mean_absolute_difference_as_percent_of_the_mean_size": 6.3, "mean_absolute_difference_in_changes_between_members_as_percent_of_their_mean_size": 37.5}}}, {"quantity": "the largest rise on the whole way from the reactants to the products, any desorption included, in eV", "methods_and_checks": ["Plane-wave PAW DFT on slabs in the DFT code, with no zero-point terms. A learned potential proposed the structures, r²SCAN+rVV10 converged them, and any other method is a single point on those. This sort of step missed our check against measurements. Against 6 measured barriers to the desorption of H₂ from Si, Ge and diamond, and of HCl and HBr from Ge, with zero-point terms added and the lowest of our mechanisms for each, r²SCAN+rVV10 was off by 0.33 eV on average (15% of their mean size), and too high in 4. On the same structures the error was 0.34 eV (15%) in HSE06-D3(BJ), 0.43 eV (19%) in rev-vdW-DF2, 0.49 eV (21%) in RPBE. Of 8 differences over 0.3 eV between those cases, r²SCAN+rVV10 had the right sign in 8, and was off by 0.63 eV (39%) on average. Most of the references rest on desorption peaks with an assumed prefactor, and are uncertain by about 15%. The largest misses, on diamond, are each for one mechanism. RPBE has no dispersion term, so can put a state that dispersion binds, as it does a large adsorbed molecule, far too high. The methods' agreement is therefore also counted without it."], "members": [{"member": "CH₃* + H* → CH₄(g), at two bonded surface atoms (Ga–CH₃ and As–H)", "note": "Its own record lists a doubt.", "r²SCAN+rVV10": 1.52, "HSE06-D3(BJ)": 1.59, "rev-vdW-DF2": 1.42, "RPBE": 1.46, "ωB97M-V": 1.78}, {"member": "H* + H* → H₂(g), at two bonded surface atoms (Ga–H and As–H)", "note": "Its own record lists a doubt.", "r²SCAN+rVV10": 1.36, "HSE06-D3(BJ)": 1.43, "rev-vdW-DF2": 1.25, "RPBE": 1.24, "ωB97M-V": 1.62}], "agreement": {"margin": 0.03, "all methods but RPBE": {"on_each_member's_sign": {"agree": 2, "disagree": 0}, "on_each_pair's_order": {"agree": 1, "disagree": 0}}, "all methods": {"on_each_member's_sign": {"agree": 2, "disagree": 0}, "on_each_pair's_order": {"agree": 1, "disagree": 0}}, "HSE06-D3(BJ) against r²SCAN+rVV10": {"on_each_member's_sign": {"agree": 2, "disagree": 0}, "on_each_pair's_order": {"agree": 1, "disagree": 0}, "mean_difference": 0.07, "mean_absolute_difference_as_percent_of_the_mean_size": 4.9, "mean_absolute_difference_in_changes_between_members_as_percent_of_their_mean_size": 0.0}, "rev-vdW-DF2 against r²SCAN+rVV10": {"on_each_member's_sign": {"agree": 2, "disagree": 0}, "on_each_pair's_order": {"agree": 1, "disagree": 0}, "mean_difference": -0.105, "mean_absolute_difference_as_percent_of_the_mean_size": 7.3, "mean_absolute_difference_in_changes_between_members_as_percent_of_their_mean_size": 6.3}, "ωB97M-V against r²SCAN+rVV10": {"on_each_member's_sign": {"agree": 2, "disagree": 0}, "on_each_pair's_order": {"agree": 1, "disagree": 0}, "mean_difference": 0.26, "mean_absolute_difference_as_percent_of_the_mean_size": 18.1, "mean_absolute_difference_in_changes_between_members_as_percent_of_their_mean_size": 0.0}, "RPBE against r²SCAN+rVV10": {"on_each_member's_sign": {"agree": 2, "disagree": 0}, "on_each_pair's_order": {"agree": 1, "disagree": 0}, "mean_difference": -0.09, "mean_absolute_difference_as_percent_of_the_mean_size": 6.3, "mean_absolute_difference_in_changes_between_members_as_percent_of_their_mean_size": 37.5}}}, {"quantity": "the reaction energy, in eV", "methods_and_checks": ["Plane-wave PAW DFT on slabs in the DFT code, with no zero-point terms. A learned potential proposed the structures, r²SCAN+rVV10 converged them, and any other method is a single point on those. This sort of step missed our check against measurements. Against 6 measured barriers to the desorption of H₂ from Si, Ge and diamond, and of HCl and HBr from Ge, with zero-point terms added and the lowest of our mechanisms for each, r²SCAN+rVV10 was off by 0.33 eV on average (15% of their mean size), and too high in 4. On the same structures the error was 0.34 eV (15%) in HSE06-D3(BJ), 0.43 eV (19%) in rev-vdW-DF2, 0.49 eV (21%) in RPBE. Of 8 differences over 0.3 eV between those cases, r²SCAN+rVV10 had the right sign in 8, and was off by 0.63 eV (39%) on average. Most of the references rest on desorption peaks with an assumed prefactor, and are uncertain by about 15%. The largest misses, on diamond, are each for one mechanism. RPBE has no dispersion term, so can put a state that dispersion binds, as it does a large adsorbed molecule, far too high. The methods' agreement is therefore also counted without it."], "members": [{"member": "CH₃* + H* → CH₄(g), at two bonded surface atoms (Ga–CH₃ and As–H)", "note": "Its own record lists a doubt.", "r²SCAN+rVV10": -0.18, "HSE06-D3(BJ)": -0.12, "rev-vdW-DF2": -0.33, "RPBE": -0.74, "ωB97M-V": -0.13}, {"member": "H* + H* → H₂(g), at two bonded surface atoms (Ga–H and As–H)", "note": "Its own record lists a doubt.", "r²SCAN+rVV10": 0.15, "HSE06-D3(BJ)": 0.2, "rev-vdW-DF2": -0.03, "RPBE": -0.22, "ωB97M-V": 0.21}], "agreement": {"margin": 0.03, "all methods but RPBE": {"on_each_member's_sign": {"agree": 1, "disagree": 0, "too_close_to_tell": 1}, "on_each_pair's_order": {"agree": 1, "disagree": 0}}, "all methods": {"on_each_member's_sign": {"agree": 1, "disagree": 1}, "on_each_pair's_order": {"agree": 1, "disagree": 0}}, "HSE06-D3(BJ) against r²SCAN+rVV10": {"on_each_member's_sign": {"agree": 2, "disagree": 0}, "on_each_pair's_order": {"agree": 1, "disagree": 0}, "mean_difference": 0.055, "mean_absolute_difference_as_percent_of_the_mean_size": 33.3, "mean_absolute_difference_in_changes_between_members_as_percent_of_their_mean_size": 3.0}, "rev-vdW-DF2 against r²SCAN+rVV10": {"on_each_member's_sign": {"agree": 1, "disagree": 0, "too_close_to_tell": 1}, "on_each_pair's_order": {"agree": 1, "disagree": 0}, "mean_difference": -0.165, "mean_absolute_difference_as_percent_of_the_mean_size": 100.0, "mean_absolute_difference_in_changes_between_members_as_percent_of_their_mean_size": 9.1}, "ωB97M-V against r²SCAN+rVV10": {"on_each_member's_sign": {"agree": 2, "disagree": 0}, "on_each_pair's_order": {"agree": 1, "disagree": 0}, "mean_difference": 0.055, "mean_absolute_difference_as_percent_of_the_mean_size": 33.3, "mean_absolute_difference_in_changes_between_members_as_percent_of_their_mean_size": 3.0}, "RPBE against r²SCAN+rVV10": {"on_each_member's_sign": {"agree": 1, "disagree": 1}, "on_each_pair's_order": {"agree": 1, "disagree": 0}, "mean_difference": -0.465, "mean_absolute_difference_as_percent_of_the_mean_size": 281.8, "mean_absolute_difference_in_changes_between_members_as_percent_of_their_mean_size": 57.6}}}]}